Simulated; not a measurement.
{"formula": "WSi2", "space_group": "I4/mmm", "property": "relaxed structure and ground state", "method": {"name": "LAK", "program": "VASP 6.6.1", "in_general": "The crystal is relaxed with density functional theory in VASP, a plane-wave PAW code, using LAK, a meta-GGA functional, with spin. DFT starts from a learned potential's guess (PET-MAD or PET-OMat) where that lies near the starting structure, and from the starting structure too where the guess goes far. A few collinear magnetic orders are tried wherever a moment survives, and the relaxation keeps the starting symmetry unless such an order lowers it. All this is at 0 K, for perfectly ordered crystals, without zero-point energy, spin–orbit coupling, a Hubbard U or long-range dispersion forces. VASP gives the energies, forces and stresses, and our own optimiser moves the atoms and the cell, with the stress corrected for the finite cutoff."}, "values": {"volume_Å3_per_atom": 13.55, "density_g_per_cm3": 9.8, "formation_energy_eV_per_atom": -0.201, "band_gap_eV": 0.0, "magnetic_order": "none"}, "structure": {"cell": {"a": 3.224, "c": 7.824}, "sites": [["W", "2a", 0, 0, 0], ["Si", "4e", 0, 0, 0.3347]], "relaxed_in": "LAK", "starting_structure": "a measured one from the Crystallography Open Database", "before_relaxation": {"space_group": "I4/mmm", "cell": {"a": 3.214, "c": 7.83}, "sites": [["W", "2a", 0, 0, 0], ["Si", "4e", 0, 0, 0.3347]]}}, "measured": ["Measured at an unlisted temperature: a = 3.214 Å and c = 7.830 Å (Materials Research Society Symposia Proceedings 646 N4.3.1, 2001; COD 1532195). The relaxed volume is 0.6% larger. In the measured cell, the relaxed fractional coordinates put every atom within 0.01 Å of its measured place."], "notes_on_the_results": {"notes": ["Relaxed WSi₂: space group I4/mmm, 3 atoms in the primitive cell, 13.55 Å³ per atom, 9.80 g/cm³", "Neighbours: W has 10 Si at 2.62 Å and 4 W at 3.22 Å. Si has 5 Si (1 at 2.59 and 4 at 2.64 Å) and 5 W at 2.62 Å.", "Formation energy: −0.201 eV per atom, from bcc W (space group Im-3m) and Si (space group Fd-3m).", "Magnetism: no moments. No lower state came from starting with parallel spins.", "Band gap (LAK): none, so it is a metal. Its electrons could fill whole bands, but these overlap the next by at least 1.26 eV. The density of states at the Fermi level, averaged over about 0.1 eV, is 0.06 per eV per atom."]}, "run_times": {"this_calculation": ["VASP, LAK single point, 3 runs (3 atoms, light settings): from 29 s (576 k-points) to 2.5 min (128 k-points, spin-polarised) on 4 vCPUs (AMD EPYC), summing to 4.5 min.", "The learned potential PET-OMat, finite-difference Hessian to precondition DFT's relaxation, 2 runs (3 atoms): 12 to 13 s each on 4 vCPUs (AMD EPYC).", "VASP, LAK relaxation (3 atoms, 512 k-points, 4 steps): 51 s on 4 vCPUs (AMD EPYC).", "VASP, LAK relaxation (3 atoms, 3,087 k-points, 3 steps): 82 s on 16 vCPUs (Intel Xeon).", "VASP, LAK single point with band energies (3 atoms, 1,125 k-points, bands at 284 k-points): 81 s on 4 vCPUs (AMD EPYC).", "Together these used 50 vCPU-minutes."]}}